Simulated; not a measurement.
{"formula": "Sb8Te9", "space_group": "R-3m", "property": "dilute substitutional solute", "of": {"solute": "Sc"}, "method": {"name": "r²SCAN+rVV10 supercell, relaxed in a fixed cell and corrected for its strain", "program": "dft", "known_error": "In pure non-magnetic metals, plain r²SCAN missed 22 measured heats of solution by 0.13 eV on average and up to 0.5, 32 changes of volume by 0.6 Å³ and up to 3.8, with transition metals' the worst, and 18 bindings with a vacancy by 0.07 eV and up to 0.2, and all three heats at saturation were 0.3 to 0.7 eV too high; no compound was checked."}, "notes": ["One atom of Sc took the place of one of Sb or Te in a supercell of 136 atoms that repeats every 11.4 Å, and the atoms were relaxed in the fixed cell. Each of nine unlike sites was calculated.", "An element's sites are numbered in the order in which the structure lists them.", "The values leave out spin–orbit coupling."], "caution": "Some of these results are doubtful; see the notes after them.", "values": {"replaces": "Sb", "site": ["Sb", "6c", 0, 0, 0.3523], "heat_of_solution_from_its_element_eV": -3.17, "chemical_potential_of_the_replaced_atom_for_that_heat_from_its_element_eV": -0.02, "heat_of_solution_at_saturation_eV": 0.12, "change_of_volume_Å3_per_solute_atom": -3.8}, "structure": {"cell": {"a": 4.293, "c": 103.94}, "sites": [["Sb", "6c", 0, 0, 0.1179], ["Sb", "6c", 0, 0, 0.174], ["Sb", "6c", 0, 0, 0.3523], ["Sb", "6c", 0, 0, 0.4133], ["Te", "3a", 0, 0, 0], ["Te", "6c", 0, 0, 0.0637], ["Te", "6c", 0, 0, 0.2343], ["Te", "6c", 0, 0, 0.2981], ["Te", "6c", 0, 0, 0.4676]], "relaxed_in": "r²SCAN+rVV10", "starting_structure": "a measured one from the Crystallography Open Database"}, "ground_state": {"method": "r²SCAN+rVV10", "program": "dft", "energy_above_hull_meV_per_atom": 0, "magnetic_order": "none"}, "notes_on_the_results": {"notes": ["Its heat of solution on Sb3 is −3.17 eV, counted from hcp Sc (space group P6_3/mmc, ferromagnetic in r²SCAN+rVV10, unlike the real metal; the moments lower that metal by about 40 meV per Sc atom), so dissolving it gives off heat. That is for the growth of the host that favours the solute most, with a chemical potential, counted from the element at 0 K, of −0.02 eV for Sb, in equilibrium with solid Sb₂Te₃ from the Materials Project. The heat would be −3.15 eV on Sb4, −3.12 eV on Sb1, −1.00 eV on Sb2, −0.78 eV on Te3, −0.74 eV on Te1, −0.61 eV on Te2, −0.41 eV on Te4 and −0.12 eV on Te5, in the growth that favours each. At saturation the heat on Sb3 is 0.12 eV, with chemical potentials, counted from the elements at 0 K, of −3.28 eV for Sc and 0.00 eV for Sb, in equilibrium with elemental Sb and solid Sc₂Te₃ from the Materials Project. The higher the heat at saturation, the less dissolves.", "With the Sc on Sb3, relaxing moves the nearest atoms: 6 Te by 0.12 Å inwards on average. The Sc ends 0.18 Å off the site, and as nearest neighbours has 6 Te at 2.96 Å. By the cell's stress and the host's bulk modulus, each atom of Sc would shrink the crystal by 3.8 Å³, or 12% of a mean atom's volume. The Sc has next to no moment.", "On Sb4 the Sc would change the volume by −4.2 Å³, and has 6 Te at 2.96 Å. On Sb1 it would change the volume by −4.2 Å³, and has 6 Te at 2.94 to 2.97 Å. On Sb2 it would change the volume by −6.6 Å³, ends 0.63 Å off the site, and has 3 Sb at 3.01 Å and 3 Te at 3.04 Å. On Te3 it would change the volume by +4.5 Å³, ends 2.71 Å off the site, and has 3 Te at 2.82 Å and 5 Sb at 2.89 to 3.10 Å.", "No site between the atoms was calculated. Each cell was relaxed again after the Sc had been pushed 0.3 Å off its place, so that no symmetry could hold it. That lowered the cell's energy by 2.28 eV for the lone Sc on Te1, and the results above are for that form. A lower form may still have been missed. Zero-point motion and the entropy of vibrations are left out.", "Only the neutral solute was calculated. The host's bands only touch or overlap slightly, so the real crystal may have a gap, and a charged solute may then cost less.", "The remaining notes are on the crystal's structure and ground state.", "The ground state's bands, in r²SCAN+rVV10, touch or overlap only slightly, and that functional can close a real gap.", "Spin–orbit coupling takes the ground state's density of states at the Fermi level from 0.01 to 0.03 per eV per atom."]}, "run_times": {"this_property": ["Choice of a supercell: 2 s on 16 vCPUs (AMD EPYC).", "r²SCAN+rVV10 single point (17 atoms, 120 k-points): 12 s on 16 vCPUs (AMD EPYC).", "r²SCAN+rVV10 single point, 22 runs: from 16 s (17 atoms, 120 k-points) to 5.8 min (136 atoms, 15 k-points, spin-polarised) on 16 vCPUs (AMD EPYC), summing to 78 min.", "r²SCAN+rVV10 relaxation in a fixed cell, 30 runs (136 atoms, 4 k-points): from 2.1 min (7 steps) to 28 min (spin-polarised, 23 steps) on 16 vCPUs (AMD EPYC), summing to 2.6 h.", "Together these used 63 vCPU-hours.", "Its runs, timed or not, include those on the perfect crystal, but not any shared ones behind its elements' energies and its competing phases."]}}